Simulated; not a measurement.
{"material": "amorphous Si₀.₈Zr₀.₂O₂ on monolayer WSe₂", "family": "amorphous insulators on monolayer channels", "design": {"channel": "WSe2", "host": "Si", "guest": "Zr", "share": 0.2, "nitrogen": 0}, "what": "one cell of amorphous Si₀.₈Zr₀.₂O₂", "formula": "Zr7O70Si28", "method": "Quenched from the melt with the learned potential PET-MAD, which also gave the vibrations, and relaxed with its cell in r²SCAN (our DFT code). The gap with vibrations is from one snapshot, so its difference from the gap at rest is noisy. A gap is at Γ. It passes over one filled level for every 20 anions, and up to as many empty ones that are spread over fewer than ten atoms. The optical permittivity is from r²SCAN in VASP.", "check_against_measurements": {"summary": "This method failed its check, against 20 barriers for holes by photoemission on MoS₂ and WS₂ of one or more layers. A change of insulator was 1.31 eV off (root mean square), where 0.5 was allowed and predicting no change gives 1.28. The values were 1.0 eV off, and the worst, one each of TiO₂ and ZnO, 2.5 eV. Three changes of channel on silica were 0.95 eV off, against 0.57. Six conduction edges by internal photoemission were from 0.4 eV too low to 1.4 eV too high. These figures are from before hydrogen was tethered to the anions in the melt. The channel's gap, which the barrier for electrons subtracts, is unchecked, as are the density, the permittivity and the bonds.", "properties": {}}, "caveats": ["By our own rule, a cell is partly crystallised if its cations' strongest Bragg peak is over half a perfect crystal's. Glassy ones have 0.15 to 0.4 of it, and some lie between.", "The hybrid's gaps of these glasses can miss those of real films by about 2 eV either way. Silica's is 9.9 eV against a measured 8.9 (Afanas'ev and Stesmans, 2000)."], "quench_ps": 13.8, "partly_crystallised": false, "density_g_cm3": 2.761, "optical_permittivity_zz": 2.493, "gap_ev": {"r2scan": 5.617, "hse06": 6.631, "dielectric_dependent_pbe0": 8.965, "dielectric_dependent_pbe0_with_vibrations": 8.904}, "cations": {"Si": {"anions_around": 4.0, "median_bond_angstrom": 1.622}, "Zr": {"anions_around": 5.286, "median_bond_angstrom": 1.996}}, "largest_force_left_ev_angstrom": 0.037, "structure_from_learned_potential": {"lattice_angstrom": [[11.586, 0.0, 0.0], [0.0, 11.586, 0.0], [0.0, 0.0, 11.586]], "sites_fractional": [["O", 0.1213, 0.9974, 0.5554], ["O", 0.7716, 0.4496, 0.6507], ["O", 0.3483, 0.437, 0.1117], ["O", 0.428, 0.0965, 0.3029], ["O", 0.1513, 0.6164, 0.0102], ["O", 0.5243, 0.631, 0.8997], ["Si", 0.8485, 0.2858, 0.9665], ["Si", 0.0349, 0.2913, 0.4793], ["Si", 0.4976, 0.0783, 0.1824], ["Si", 0.2743, 0.9991, 0.1109], ["Si", 0.3747, 0.5449, 0.6281], ["Si", 0.4488, 0.6388, 0.3989], ["Si", 0.8749, 0.107, 0.3522], ["O", 0.2005, 0.3527, 0.9633], ["O", 0.5691, 0.4661, 0.1275], ["O", 0.0169, 0.8291, 0.3693], ["Si", 0.2002, 0.1125, 0.5566], ["O", 0.7406, 0.1365, 0.3793], ["O", 0.9345, 0.6557, 0.0606], ["Si", 0.7235, 0.3385, 0.7244], ["O", 0.5769, 0.1893, 0.1562], ["O", 0.6951, 0.7666, 0.2334], ["Zr", 0.9486, 0.4769, 0.7089], ["Si", 0.4478, 0.5221, 0.1667], ["O", 0.7993, 0.1639, 0.0235], ["O", 0.6216, 0.8003, 0.7993], ["O", 0.4008, 0.0542, 0.0814], ["O", 0.7862, 0.8036, 0.4357], ["O", 0.106, 0.3796, 0.3937], ["O", 0.7301, 0.9804, 0.8569], ["Zr", 0.6797, 0.0961, 0.5369], ["Si", 0.3207, 0.4201, 0.9753], ["O", 0.1384, 0.1723, 0.8364], ["Si", 0.4421, 0.0927, 0.6728], ["O", 0.889, 0.8054, 0.8847], ["O", 0.1249, 0.7281, 0.1852], ["O", 0.4034, 0.4244, 0.6924], ["O", 0.4568, 0.2103, 0.7429], ["Si", 0.469, 0.3406, 0.7833], ["O", 0.2725, 0.9377, 0.3852], ["O", 0.7642, 0.9429, 0.1044], ["O", 0.3033, 0.0828, 0.6492], ["O", 0.5511, 0.7372, 0.3995], ["Si", 0.3939, 0.6504, 0.8537], ["O", 0.4109, 0.6488, 0.1218], ["O", 0.5119, 0.0998, 0.5512], ["O", 0.0236, 0.593, 0.6106], ["Si", 0.6352, 0.9334, 0.7597], ["O", 0.507, 0.9943, 0.7528], ["O", 0.1199, 0.6065, 0.4024], ["Si", 0.0953, 0.8734, 0.6161], ["O", 0.9202, 0.507, 0.3623], ["O", 0.7146, 0.5953, 0.408], ["Zr", 0.2758, 0.7287, 0.0612], ["O", 0.9642, 0.2057, 0.3929], ["O", 0.0667, 0.5116, 0.1983], ["O", 0.422, 0.3456, 0.9138], ["O", 0.1668, 0.766, 0.5484], ["O", 0.113, 0.2223, 0.5744], ["O", 0.5959, 0.8121, 0.029], ["Si", 0.1387, 0.6259, 0.5423], ["O", 0.7372, 0.6574, 0.9494], ["O", 0.918, 0.5808, 0.8407], ["O", 0.6045, 0.3722, 0.7853], ["O", 0.2412, 0.5442, 0.5867], ["O", 0.8172, 0.3131, 0.8288], ["Si", 0.2957, 0.0646, 0.3346], ["Si", 0.1002, 0.298, 0.8847], ["Si", 0.6214, 0.7272, 0.9202], ["Zr", 0.6668, 0.3364, 0.1675], ["O", 0.2202, 0.0775, 0.215], ["O", 0.3385, 0.7662, 0.9069], ["Si", 0.8642, 0.9423, 0.8715], ["Zr", 0.7904, 0.4515, 0.45], ["O", 0.1935, 0.9814, 0.0002], ["Si", 0.0549, 0.4973, 0.3364], ["O", 0.8888, 0.0002, 0.4417], ["Si", 0.8503, 0.05, 0.0891], ["O", 0.9606, 0.8428, 0.5873], ["O", 0.4579, 0.5674, 0.5201], ["O", 0.4595, 0.5336, 0.3053], ["Si", 0.6886, 0.7264, 0.3693], ["O", 0.3275, 0.7011, 0.3768], ["O", 0.2552, 0.1515, 0.4345], ["Si", 0.0603, 0.6238, 0.1133], ["O", 0.8996, 0.0841, 0.2151], ["O", 0.2895, 0.8697, 0.167], ["O", 0.9395, 0.3675, 0.5484], ["O", 0.0674, 0.3819, 0.7792], ["O", 0.9373, 0.9966, 0.9893], ["O", 0.6957, 0.9571, 0.6357], ["Zr", 0.1894, 0.797, 0.3381], ["O", 0.9449, 0.0039, 0.7791], ["O", 0.3897, 0.6522, 0.7155], ["O", 0.3234, 0.5401, 0.9033], ["Si", 0.6537, 0.8663, 0.1441], ["Si", 0.8743, 0.6733, 0.9339], ["Si", 0.9132, 0.862, 0.455], ["O", 0.1404, 0.8839, 0.7467], ["O", 0.9876, 0.2806, 0.9685], ["O", 0.7899, 0.3764, 0.0526], ["O", 0.5682, 0.9585, 0.2025], ["O", 0.7173, 0.3625, 0.3275], ["O", 0.7153, 0.2304, 0.6355], ["Zr", 0.1012, 0.0101, 0.8577]]}, "structure_after_r2scan": {"lattice_angstrom": [[11.566, -0.139, -0.47], [-0.139, 11.707, 0.461], [-0.47, 0.461, 11.342]], "sites_fractional": [["O", 0.1285, 0.9833, 0.5461], ["O", 0.7642, 0.4527, 0.6379], ["O", 0.3654, 0.439, 0.1266], ["O", 0.4292, 0.094, 0.3006], ["O", 0.1587, 0.6253, 0.0038], ["O", 0.5245, 0.637, 0.9049], ["Si", 0.8514, 0.2841, 0.9682], ["Si", 0.025, 0.288, 0.4891], ["Si", 0.4916, 0.0848, 0.1764], ["Si", 0.2711, 0.9993, 0.1043], ["Si", 0.3679, 0.5381, 0.6356], ["Si", 0.4523, 0.6353, 0.4081], ["Si", 0.8635, 0.1096, 0.3489], ["O", 0.2128, 0.3456, 0.9863], ["O", 0.5807, 0.4899, 0.1345], ["O", 0.0202, 0.8236, 0.3574], ["Si", 0.1991, 0.1025, 0.5482], ["O", 0.7285, 0.1183, 0.3768], ["O", 0.9412, 0.6396, 0.0582], ["Si", 0.718, 0.3419, 0.7188], ["O", 0.5733, 0.1963, 0.1524], ["O", 0.6676, 0.7632, 0.2274], ["Zr", 0.9404, 0.48, 0.7195], ["Si", 0.4588, 0.536, 0.1727], ["O", 0.7923, 0.158, 0.9935], ["O", 0.6214, 0.8074, 0.786], ["O", 0.3873, 0.0721, 0.0709], ["O", 0.7904, 0.8039, 0.4221], ["O", 0.1045, 0.3742, 0.4072], ["O", 0.7549, 0.9773, 0.842], ["Zr", 0.6462, 0.1214, 0.5238], ["Si", 0.3323, 0.4174, 0.9889], ["O", 0.1436, 0.1811, 0.856], ["Si", 0.4359, 0.1022, 0.6916], ["O", 0.9098, 0.8078, 0.8858], ["O", 0.1318, 0.729, 0.176], ["O", 0.3954, 0.4178, 0.7098], ["O", 0.44, 0.2046, 0.7766], ["Si", 0.4692, 0.3344, 0.8044], ["O", 0.2777, 0.9324, 0.3894], ["O", 0.7513, 0.9521, 0.119], ["O", 0.2918, 0.0765, 0.6696], ["O", 0.559, 0.7294, 0.4177], ["Si", 0.3904, 0.649, 0.8534], ["O", 0.409, 0.6586, 0.1186], ["O", 0.4818, 0.1314, 0.5622], ["O", 0.0149, 0.5893, 0.6067], ["Si", 0.6428, 0.9422, 0.7538], ["O", 0.5178, 0.0043, 0.7639], ["O", 0.1096, 0.6025, 0.4], ["Si", 0.1042, 0.8557, 0.6106], ["O", 0.9168, 0.4869, 0.3394], ["O", 0.7246, 0.5924, 0.3998], ["Zr", 0.2755, 0.7478, 0.0496], ["O", 0.9385, 0.2159, 0.4009], ["O", 0.0866, 0.5062, 0.1989], ["O", 0.438, 0.3484, 0.9384], ["O", 0.1708, 0.7537, 0.5468], ["O", 0.1114, 0.2019, 0.5739], ["O", 0.5899, 0.828, 0.0112], ["Si", 0.1308, 0.6171, 0.5425], ["O", 0.74, 0.676, 0.9549], ["O", 0.9007, 0.5878, 0.8344], ["O", 0.6056, 0.3596, 0.7884], ["O", 0.2319, 0.5315, 0.5918], ["O", 0.8254, 0.328, 0.8243], ["Si", 0.2961, 0.0596, 0.3311], ["Si", 0.1041, 0.2978, 0.9053], ["Si", 0.6198, 0.7377, 0.9164], ["Zr", 0.6619, 0.3453, 0.1636], ["O", 0.2153, 0.0711, 0.2031], ["O", 0.3382, 0.7646, 0.8923], ["Si", 0.8902, 0.9442, 0.8818], ["Zr", 0.7943, 0.4453, 0.4441], ["O", 0.2009, 0.9608, 0.983], ["Si", 0.0545, 0.4898, 0.3341], ["O", 0.9093, 0.9951, 0.419], ["Si", 0.8405, 0.0531, 0.0862], ["O", 0.9676, 0.8312, 0.5781], ["O", 0.4528, 0.5548, 0.5314], ["O", 0.4725, 0.5413, 0.3142], ["Si", 0.687, 0.7231, 0.3681], ["O", 0.3295, 0.6952, 0.3776], ["O", 0.2561, 0.1433, 0.4272], ["Si", 0.0734, 0.6205, 0.1084], ["O", 0.8831, 0.111, 0.2081], ["O", 0.2967, 0.8733, 0.1719], ["O", 0.9415, 0.3624, 0.5609], ["O", 0.0677, 0.3931, 0.7989], ["O", 0.931, 0.9896, 0.0126], ["O", 0.6769, 0.9793, 0.6195], ["Zr", 0.1926, 0.7939, 0.3339], ["O", 0.9777, 0.0095, 0.7946], ["O", 0.385, 0.6483, 0.7116], ["O", 0.3238, 0.5344, 0.9036], ["Si", 0.6378, 0.8738, 0.1374], ["Si", 0.8749, 0.6767, 0.93], ["Si", 0.9207, 0.8581, 0.4384], ["O", 0.1499, 0.8653, 0.745], ["O", 0.9914, 0.2788, 0.9848], ["O", 0.7909, 0.3625, 0.0551], ["O", 0.552, 0.9604, 0.1893], ["O", 0.7026, 0.3501, 0.3356], ["O", 0.7049, 0.2388, 0.6312], ["Zr", 0.1464, 0.019, 0.8185]]}, "run_times": ["r²SCAN and HSE06 on the channel in our DFT code, 2 runs (3 to 12 atoms): 24 to 45 s each on 16 vCPUs (AMD EPYC, Intel Xeon).", "melt, quench and vibrations of the glass with PET-MAD, 6 runs (105 atoms): 2,096 to 2,919 s each on 4 vCPUs (AMD EPYC).", "r²SCAN relaxation of the glass in our DFT code, 6 runs (105 atoms): 147 to 298 s each on 16 vCPUs (AMD EPYC, Intel Xeon).", "levels of the glass in our DFT code, once with HSE06 and twice with dielectric-dependent PBE0, 6 runs (105 atoms): 172 to 448 s each on 16 vCPUs (AMD EPYC, Intel Xeon).", "melt and quench of the film with PET-MAD, 16 runs (147 atoms): 1,331 to 2,833 s each on 4 vCPUs (AMD EPYC, Intel Xeon).", "relaxation of the sheet on the film with PET-MAD and D3, 16 runs (183 atoms): 484 to 774 s each on 4 vCPUs (AMD EPYC).", "r²SCAN+rVV10 relaxation of the stack in our DFT code, 16 runs (183 atoms): 76 to 252 s each on 16 vCPUs (AMD EPYC, Intel Xeon)."]}